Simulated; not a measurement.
{"formula": "KLiMnBr6", "space_group": "P312", "property": "orbital make-up of the electronic states", "method": {"name": "r²SCAN+U+rVV10 (U = 1.7 eV on Mn), with Löwdin's projections of the states", "program": "our DFT code", "known_error": "In our tests on eleven compounds of Cr to Ni, VASP's U, which acts on other orbitals than our DFT code's, gave the d states 1 to 9 points more of the valence edge, in one made the lowest empty state another band's, and moved the d states' centre up by up to 0.4 eV and the anion's p down by up to 0.6 in the five where those were compared, while another choice of orbitals often changes a share by 10 to 60% of itself."}, "notes": ["Our DFT code projects the states on free atoms' orbitals, made orthogonal by Löwdin's method, and our own script averages over energy, so counts and shares are approximate.", "A shell's centre is the mean energy of the middle 80% of its filled states, over all its element's atoms, and its marks are the means around their 10% and 90% points. Its count includes its share of the bonds, so a formally empty shell has one too.", "Energies are from the valence-band top, and states are counted down to −12 eV, or −17 for K 3p and Br 4p. A shell may have gaps between its marks, so its centre is a mean and needn't be a level. Weight in a distant band can pull a mark far out, and the centre too.", "The U lowers the filled states of the shell that it acts on and raises the empty ones, so these figures depend on its size.", "The shares of the highest filled and the lowest empty state are means over any states that are degenerate with them. Those within 0.3 eV can differ, since a flatter band nearby can outweigh that state.", "The rest of the states lies in shells that aren't named, such as most elements' outer s, or in no orbital, as between the atoms. Most metals' empty p shells aren't projected on, so their neighbours' counts and shares take in part of that weight.", "These states are calculated without spin–orbit coupling, which would split Br 4p.", "The remaining notes are on the crystal's structure and ground state.", "In our tests on five chlorides and bromides, the gap in r²SCAN with a U was up to 1.5 eV too narrow.", "r²SCAN+U+rVV10 can choose the wrong magnetic order, or give one to a crystal that really has none."], "caution": "The crystal's structure or ground state is in some doubt; see the notes after the results.", "values": {"filled_shells": {"K 3p": {"electrons_per_atom": 6.0, "centre_eV": -12.06, "lower_mark_eV": -12.1, "upper_mark_eV": -12.0}, "Mn 3d": {"electrons_per_atom": 5.1, "centre_eV": -3.96, "lower_mark_eV": -4.5, "upper_mark_eV": -1.9}, "Br 4p": {"electrons_per_atom": 5.5, "centre_eV": -1.44, "lower_mark_eV": -3.2, "upper_mark_eV": -0.2}}, "shares_within_0.3_eV_of_the_valence_band_top_percent": {"Br 4p": 99, "Mn 3d": 1, "the rest": 1}, "shares_within_0.3_eV_of_the_conduction_band_bottom_percent": {"Br 4p": 73, "Mn 3d": 25, "the rest": 2}, "shares_of_the_highest_filled_state_percent": {"Br 4p": 99}, "shares_of_the_lowest_empty_state_percent": {"Br 4p": 72, "Mn 3d": 25, "the rest": 3}, "other_spins_edge_below_the_valence_band_top_eV": 0.08, "other_spins_edge_above_the_conduction_band_bottom_eV": 2.3, "top_and_bottom_have_opposite_spins": false}, "structure": {"cell": {"a": 6.671, "c": 7.034}, "sites": [["K", "1a", 0, 0, 0], ["Li", "1d", "1/3", "2/3", 0.5], ["Mn", "1f", "2/3", "1/3", 0.5], ["Br", "6l", 0.3785, 0.0194, 0.7063]], "relaxed_in": "r²SCAN+U+rVV10 (U = 1.7 eV on Mn)", "starting_structure": "a calculated one from the Alexandria database"}, "ground_state": {"method": "r²SCAN+U+rVV10", "program": "our DFT code", "energy_above_hull_meV_per_atom": 121, "magnetic_order": "ferromagnetic", "kind_of_order_is_decided_in_this_method": false}, "notes_on_the_results": {"notes": ["The highest energy at which K 3p holds most of the states is −11.95 eV, and the next band begins 7.40 eV above that.", "The remaining notes are on the crystal's structure and ground state.", "The magnetic order is undecided, since the lowest states are too close to rank with confidence.", "The gap depends on the order: in r²SCAN+U+rVV10 and on the same k-points, another state, with opposed spins and no net moment, has a gap that is 0.07 eV wider."]}, "run_times": {"this_property": ["Our DFT code, r²SCAN+U+rVV10 single point with density of states (9 atoms, 100 k-points, 800-point k-mesh for the density of states, spin-polarised): 45 s on 16 vCPUs (Intel Xeon)."]}}